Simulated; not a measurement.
{"formula": "BaZnAsF", "space_group": "P4/nmm", "property": "point defect", "of": {"defect": "O on F's site"}, "method": {"name": "HSE06 supercell at one k-point, with the atoms held where r²SCAN left them after a search in PBEsol, and corrected for its size", "program": "VASP 6.6.1, with our DFT code for the band gap and the permittivities, and pydefect 0.10.1 for the correction"}, "notes": ["Charges from +1 to −1 were calculated, in a supercell of 48 atoms whose images lie 9.5 Å apart. There, at one mean-value k-point, away from Γ, VASP relaxed seven defect structures with PBEsol, and then, with r²SCAN, the best at each charge that the defect held. A relaxation stops, often at its first step in the second functional, once it is predicted to gain under 4 meV more in the first or 8 meV in the second, and that gain is counted. One that runs out of steps may have up to 50 meV left. The size correction (after Kumagai and Oba) uses a static permittivity of 13.5 to 17.8 by axis.", "Only the nearest neighbours are listed, so longer bonds may be left out.", "A shallow level's depth isn't the hybrid's own, since the model takes its mass and permittivity from the study in r²SCAN."], "caution": "Some of these results are doubtful; see the notes after them.", "structure": {"origin_choice": 2, "cell": {"a": 4.234, "c": 9.566}, "sites": [["Ba", "2c", 0.25, 0.25, 0.3366], ["Zn", "2a", 0.75, 0.25, 0], ["As", "2c", 0.25, 0.25, 0.8455], ["F", "2b", 0.75, 0.25, 0.5]], "relaxed_in": "r²SCAN", "starting_structure": "a calculated one from the Materials Project"}, "values": {"host_band_gap_eV": 1.01, "stable_charges": [0, -1], "transition_levels": [{"charges": "0/-1", "above_valence_band_eV": 0.04, "below_conduction_band_eV": 0.97, "kind": "shallow acceptor"}]}, "ground_state": {"method": "r²SCAN", "program": "our DFT code", "energy_above_hull_meV_per_atom": 0, "magnetic_order": "none"}, "notes_on_the_results": {"notes": ["VASP then ran HSE06 on two of the defect's structures and on the perfect cell, with the atoms held. Those are the states that were stable in r²SCAN or might become so, and the hybrid hasn't tested any other charge. The valence-band top is the perfect cell's highest level, moved by r²SCAN's step from its k-point to the true top, and the gap of 1.0 eV is HSE06's by our DFT code.", "As the Fermi level rises through the gap, the defect's charge goes from 0 to −1. (0/−1) is shallow: no deeper state of its hole was found, and a hydrogen-like model with a calculated band mass of 0.74 free-electron masses binds it by roughly 0.038 eV. No positive state was found to be stable in the gap.", "Counting from the valence-band top, the study from r²SCAN's energies, in the same gap, has (0/−1) shallow, about 0.038 eV from the valence-band top by a hydrogen-like model.", "At a charge of −1, it has 4 Ba at 2.50 Å and 4 F at 3.09 Å, where F had 4 Ba at 2.63 Å and 4 F at 2.99 Å.", "In HSE06 some of the charge is in a band at a charge of 0, so that state is left out.", "These further numbers aren't settled. A state at a charge of 0 isn't counted, since some of the charge is in a band. If it is counted, then by HSE06's own states, at 0 and −1, (0/−1) lies 0.12 eV above the valence-band top. The energy of so spread a hole depends on the cell. At its one k-point, the perfect crystal's highest filled level lies 0.16 eV below the valence-band top, and the hole gains up to 0.13 eV by exchange with itself.", "The remaining notes are on the crystal's structure and ground state.", "At its size, the gap in r²SCAN is typically 20 to 40% too narrow, by our tests, and can be under half the real one."], "on_the_method": {"known_error": "Only two deep acceptors' levels were checked, which were 0.06 and 0.13 eV deeper than measured."}}, "run_times": {"this_property": ["Our DFT code, r²SCAN single point (8 atoms, 64 k-points): 8 s on 4 vCPUs (AMD EPYC).", "Our DFT code, HSE06 single point (8 atoms, 147 k-points): 38 s on 16 vCPUs (AMD EPYC).", "Our DFT code, r²SCAN single point with band energies (8 atoms, 147 k-points, bands at 4 k-points): 7 s on 4 vCPUs (AMD EPYC).", "Our DFT code, r²SCAN DFPT Γ-point phonons, permittivity and Born charges with their ground state (8 atoms, 256 k-points, further k-points of its own for the field's response): 78 s on 16 vCPUs (AMD EPYC).", "pydefect, finite-size charge corrections, 7 runs: 2 to 3 s each on 4 vCPUs, summing to 16 s.", "Its runs, timed or not, include those on the perfect crystal, and the semilocal search for the defect's structures."]}}